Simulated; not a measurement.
{"material": "amorphous As₃₇Ge₂₃Te₄₀", "family": "selector and phase-change alloys", "design": {"base": "Te", "second": "As", "second_percent": 37, "third": "Ge", "third_percent": 23, "fourth": null, "fourth_percent": 0}, "nominal_atomic_percent": {"As": 37.0, "Ge": 23.0, "Te": 40.0}, "method": "One cell of this glass, which learned potentials quenched from the melt and DFT then relaxed. One cell's values scatter about the glass's. The melts were cooled under a load, which was chosen to bring six trial glasses near their measured densities. So fast a quench leaves more disorder than a real glass has, and the composition may really crystallise or unmix. VASP then calculated the cells in r²SCAN+rVV10 at one k-point, without spin. A cell counts as relaxed if no force is over 0.15 eV/Å. A learned potential proposes how the ions follow a strain or a field, and directions in which it slides are pinned. That can leave one cell's modulus a fifth too high. The moduli are Voigt's averages, an upper bound. Neighbours are counted within 0.4 Å of the sum of their covalent radii but not across four-membered rings, and their means are over the atoms. The mean bond length averages each kind of bond's median. The formation energy is from the elements' crystals and molecules, whose runs had their own cutoff and k-meshes, with no correction. The electrons' responses are plain r²SCAN's. The spectrum is of independent electrons on a finer mesh, with the empty bands raised by HSE06's shift. Tauc's line is fitted where α is 100,000 to 400,000 per cm. The index is at 1550 nm, from that spectrum alone. The index leaves out the defects' absorption, below the Tauc gap or under 0.25 eV in r²SCAN. A nearly gapless cell's index can be a fifth from the others'.", "check_against_measurements": {"summary": "Against measurements on chalcogenide films and glasses, this method's mean error, and its root-mean-square error in a change, were: density 3% low and 4% (32 cases, and 1 with no value); Young's modulus 14% low and 20% (32 cases); index 7% high and 11% (18 cases); dielectric constant κ 4% high and 24% (8 cases, and 2 with no value); Tauc gap 22% low and 29% (27 cases). Over amorphous materials of all sorts, they were 1% high and 2% for 50 bond lengths, and 1% high and 13% for 53 coordination numbers. Between like materials the Tauc gap did no better than predicting no change. There were too few cases to judge dielectric constant κ. No formation energy or thermal conductivity was compared.", "properties": {"density": {"bar": "met", "least_change_taken_as_resolved": "10%"}, "Young's modulus": {"bar": "missed, with an error in a change of 20%, against a bar of 13% and 44% for predicting no change", "least_change_taken_as_resolved": "22%"}, "refractive index": {"bar": "missed, with an error in a change of 11%, against a bar of 3.5% and 22% for predicting no change", "least_change_taken_as_resolved": "13%"}, "mean bond length": {"bar": "missed, with an error in a change of 2.7% among films, against a bar of 2% and 22% for predicting no change", "least_change_taken_as_resolved": "4%"}, "mean coordination number": {"bar": "missed, with an error in a change of 13% (15% among films), against a bar of 10% and 69% for predicting no change", "least_change_taken_as_resolved": "17%"}}, "failed": {"Tauc gap, between like materials": "an error in a change of 29%, against a bar of 9% and 24% for predicting no change"}}, "atoms_in_the_cell": {"As": 38, "Ge": 23, "Te": 41}, "density_g_per_cm3": 5.233, "youngs_modulus_gpa": 26.224, "mean_coordination": 2.843, "mean_bond_length_angstrom": 2.584, "formation_energy_ev_per_atom": 0.079, "refractive_index": 4.28, "tauc_gap_ev": 0.68, "bulk_modulus_gpa": 19.868, "shear_modulus_gpa": 10.244, "hse06_gap_between_levels_at_gamma_ev": 0.779, "failures": ["It gave no response to a field. Its ε∞ was very uneven or far too large, as a level in the gap can make it, and is left out."], "structure_from_the_learned_potential": {"cubic_cell_side_angstrom": 14.579, "positions_angstrom": {"As": [[10.522, 6.644, 2.475], [10.049, 5.152, 5.152], [8.952, 8.338, 3.379], [13.844, 7.791, 0.261], [1.346, 5.083, 7.174], [14.449, 9.962, 13.763], [9.392, 5.116, 10.394], [10.65, 3.001, 2.458], [7.765, 4.387, 4.63], [8.159, 4.206, 8.428], [11.703, 4.248, 10.016], [4.067, 14.547, 8.802], [2.4, 10.592, 9.004], [10.495, 12.952, 12.574], [4.042, 9.991, 12.185], [2.447, 2.92, 6.52], [9.954, 10.54, 12.375], [6.954, 13.882, 2.948], [8.982, 4.8, 1.791], [9.438, 10.146, 0.184], [13.931, 0.569, 13.479], [3.497, 14.189, 4.742], [4.87, 5.705, 7.105], [12.747, 1.03, 3.263], [3.833, 11.286, 14.282], [4.506, 13.696, 2.566], [9.304, 1.877, 4.253], [1.305, 10.406, 2.673], [10.586, 2.931, 6.093], [1.924, 11.122, 11.348], [0.205, 2.342, 0.529], [14.354, 10.18, 6.024], [9.199, 5.271, 13.93], [10.613, 14.362, 3.719], [9.826, 7.295, 9.283], [0.541, 9.06, 11.585], [7.628, 12.545, 0.996], [11.864, 10.338, 3.051]], "Ge": [[2.46, 12.865, 8.026], [1.402, 5.861, 4.832], [5.903, 10.703, 0.963], [7.549, 1.775, 0.388], [1.141, 1.473, 11.989], [7.583, 8.335, 9.715], [0.044, 10.996, 8.317], [2.812, 2.108, 8.787], [7.955, 10.45, 10.908], [0.094, 12.431, 1.784], [5.888, 4.945, 9.2], [2.042, 9.744, 0.422], [3.382, 5.881, 2.13], [12.805, 8.323, 6.301], [9.433, 13.735, 10.46], [5.041, 0.384, 6.506], [13.882, 8.968, 2.48], [12.837, 11.731, 4.885], [9.139, 6.514, 7.035], [11.521, 4.442, 13.475], [6.763, 7.169, 6.541], [8.219, 1.695, 8.632], [6.169, 2.859, 2.323]], "Te": [[6.672, 14.151, 13.756], [14.503, 13.683, 4.135], [4.46, 3.216, 10.523], [3.073, 11.816, 5.72], [12.848, 12.774, 11.405], [10.707, 0.871, 8.911], [5.333, 10.258, 3.477], [1.373, 13.663, 14.432], [6.419, 9.479, 7.598], [6.825, 6.811, 3.921], [7.324, 11.885, 4.594], [9.154, 11.634, 8.941], [1.842, 3.519, 13.446], [11.479, 2.373, 11.906], [5.402, 4.956, 0.732], [13.111, 4.387, 0.954], [10.128, 1.181, 0.651], [2.858, 7.063, 8.076], [7.198, 0.508, 10.719], [14.537, 13.58, 8.248], [7.596, 3.462, 12.953], [2.188, 7.133, 0.074], [4.98, 2.881, 5.84], [11.044, 13.168, 6.056], [3.249, 7.558, 4.217], [3.154, 14.49, 11.795], [13.563, 6.851, 4.181], [12.612, 6.048, 11.712], [4.003, 1.463, 1.556], [0.376, 2.35, 9.669], [13.114, 2.595, 5.339], [5.634, 11.709, 10.991], [10.147, 8.842, 5.82], [12.124, 12.093, 1.152], [7.622, 0.063, 6.612], [13.475, 7.172, 8.462], [6.008, 6.777, 11.057], [10.983, 7.933, 0.067], [7.235, 8.665, 14.574], [12.976, 10.041, 10.195], [1.789, 3.994, 3.072]]}}, "structure_relaxed_by_dft": {"cubic_cell_side_angstrom": 14.571, "positions_angstrom": {"As": [[10.417, 6.684, 2.472], [10.06, 5.242, 5.163], [8.731, 8.417, 3.129], [13.87, 7.782, 0.331], [1.385, 5.142, 7.29], [14.475, 9.944, 13.75], [9.437, 5.125, 10.231], [10.502, 3.025, 2.414], [7.779, 4.538, 4.673], [8.183, 4.131, 8.305], [11.765, 4.256, 9.901], [4.098, 0.002, 8.692], [2.472, 10.597, 8.963], [10.583, 12.92, 12.599], [4.079, 9.957, 12.16], [2.506, 3.01, 6.512], [10.046, 10.503, 12.381], [6.911, 13.826, 2.911], [8.874, 4.858, 1.667], [9.376, 10.029, 0.157], [13.983, 0.647, 13.548], [3.451, 14.211, 4.632], [4.89, 5.746, 7.093], [12.696, 1.042, 3.286], [3.804, 11.29, 14.231], [4.475, 13.642, 2.47], [9.171, 1.916, 4.225], [1.303, 10.417, 2.726], [10.476, 2.949, 6.094], [1.985, 11.105, 11.319], [0.349, 2.454, 0.482], [14.379, 10.086, 6.093], [9.268, 5.278, 13.858], [10.527, 14.38, 3.697], [9.843, 7.333, 9.173], [0.721, 8.95, 11.63], [7.642, 12.492, 0.967], [11.867, 10.34, 3.057]], "Ge": [[2.455, 12.901, 8.011], [1.262, 5.936, 4.935], [5.885, 10.682, 0.892], [7.496, 1.716, 0.381], [1.138, 1.447, 11.933], [7.618, 8.308, 9.768], [0.1, 10.974, 8.323], [2.84, 2.131, 8.757], [8.01, 10.438, 10.958], [0.141, 12.464, 1.787], [5.951, 4.883, 9.137], [2.028, 9.758, 0.476], [3.303, 5.828, 2.226], [12.616, 8.377, 6.674], [9.514, 13.683, 10.476], [4.997, 0.424, 6.388], [13.87, 8.94, 2.576], [12.86, 11.646, 4.954], [9.162, 6.801, 6.863], [11.576, 4.385, 13.433], [6.731, 7.239, 6.529], [8.21, 1.661, 8.667], [6.221, 2.722, 2.451]], "Te": [[6.566, 14.059, 13.757], [14.416, 13.712, 4.181], [4.497, 3.202, 10.529], [3.037, 11.859, 5.687], [12.896, 12.672, 11.413], [10.729, 0.833, 8.851], [5.276, 10.242, 3.42], [1.455, 13.684, 14.409], [6.228, 9.444, 7.813], [6.741, 6.848, 3.864], [7.322, 11.805, 4.494], [9.169, 11.608, 8.93], [1.941, 3.541, 13.267], [11.421, 2.38, 11.78], [5.371, 4.896, 0.884], [13.109, 4.309, 0.978], [10.104, 1.196, 0.584], [2.905, 7.136, 8.131], [7.309, 0.525, 10.832], [14.512, 13.56, 8.448], [7.505, 3.495, 12.996], [2.152, 7.127, 0.149], [5.081, 2.992, 5.947], [10.907, 13.032, 5.965], [3.141, 7.588, 4.256], [3.13, 14.418, 11.731], [13.42, 6.936, 4.385], [12.686, 5.978, 11.672], [4.051, 1.488, 1.515], [0.37, 2.289, 9.589], [13.007, 2.554, 5.412], [5.686, 11.71, 11.013], [9.816, 8.991, 5.482], [12.167, 12.1, 1.191], [7.547, 14.546, 6.705], [14.012, 7.197, 8.642], [6.134, 6.651, 11.071], [10.967, 7.851, 0.081], [7.142, 8.65, 14.344], [13.155, 9.749, 10.169], [1.652, 4.032, 3.188]]}}, "run_times": ["melt and quench on a learned NEP in LAMMPS, and an anneal on PET-MAD-S 1.6, 6 runs (97 to 102 atoms): 701 to 831 s each on 4 vCPUs (Intel Xeon).", "r²SCAN+rVV10 relaxation in VASP, 6 runs (97 to 102 atoms): 535 to 1,782 s each on 16 vCPUs (AMD EPYC).", "r²SCAN response to a field in VASP, with no result: 3,535 s on 16 vCPUs (AMD EPYC).", "r²SCAN+rVV10 elastic constants in VASP, 6 runs (97 to 102 atoms): 608 to 1,398 s each on 16 vCPUs (AMD EPYC, Intel Xeon).", "HSE06 levels in VASP, 4 runs (97 to 102 atoms): 117 to 330 s each on 16 vCPUs (AMD EPYC, Intel Xeon).", "r²SCAN optical spectrum in VASP, 4 runs (97 to 102 atoms): 320 to 571 s each on 16 vCPUs (AMD EPYC, Intel Xeon).", "r²SCAN response to a field in VASP, 3 runs (98 to 102 atoms): 1,262 to 2,801 s each on 16 vCPUs (AMD EPYC).", "r²SCAN+rVV10 force constants in VASP, 3 runs (98 to 102 atoms): 368 to 598 s each on 16 vCPUs (AMD EPYC, Intel Xeon)."]}